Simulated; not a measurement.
{"material": "amorphous Si₉₀Sr₁₀ oxide", "family": "silicate glasses and oxynitrides", "design": {"base": "Si", "second": "Sr", "second_percent": 10, "third": null, "third_percent": 0, "fourth": null, "fourth_percent": 0, "nitrogen": 0}, "nominal_atomic_percent": {"O": 65.52, "Si": 31.03, "Sr": 3.45}, "method": "One cell of this glass, which learned potentials quenched from the melt and DFT then relaxed. One cell's values scatter about the glass's. Springs kept the hot anions from pairing. So fast a quench leaves more disorder than a real glass has, and the composition may really crystallise or unmix. VASP then calculated the cells in r²SCAN+rVV10 at one k-point, without spin. A cell counts as relaxed if no force is over 0.15 eV/Å. A learned potential proposes how the ions follow a strain or a field, and directions in which it slides are pinned. That can leave one cell's modulus a fifth too high. The moduli are Voigt's averages, an upper bound. Neighbours are counted within 1.32 times the cation's usual distance to its three nearest anions, and their means are over the cations. The mean bond length averages each kind of bond's median. The formation energy is from the elements' crystals and molecules, whose runs had their own cutoff and k-meshes, with no correction. The electrons' responses are plain r²SCAN's. The spectrum is of independent electrons on a finer mesh, with the empty bands raised by HSE06's shift. Tauc's line is fitted where α is 30,000 to 200,000 per cm, and no gap is given where it ends well below the cells' lowest transitions. The index is at 633 nm, from ε∞ in a finite field, with that spectrum's dispersion.", "check_against_measurements": {"summary": "Against measurements on dense films and bulk glasses of oxides and oxynitrides, this method's mean error, and its root-mean-square error in a change, were: density 1% low and 5% (45 cases); Young's modulus 18% low and 21% (29 cases); index 1% high and 3% (34 cases); dielectric constant κ 3% low and 37% (76 cases); Tauc gap 13% low and 23% (31 cases, and 1 with no value). Over amorphous materials of all sorts, they were 1% high and 2% for 50 bond lengths, and 1% high and 13% for 53 coordination numbers. No formation energy or thermal conductivity was compared.", "properties": {"density": {"bar": "met", "least_change_taken_as_resolved": "12%"}, "Young's modulus": {"bar": "missed, with an error in a change of 21% (23% among films), against a bar of 11% and 64% for predicting no change", "least_change_taken_as_resolved": "26%"}, "refractive index": {"bar": "missed, with an error in a change of 4.1% among films, against a bar of 3.5% and 19% for predicting no change", "least_change_taken_as_resolved": "7%"}, "dielectric constant κ": {"bar": "missed, with an error in a change of 37% (45% among films), against a bar of 15% and 90% for predicting no change", "least_change_taken_as_resolved": "45%"}, "Tauc gap": {"bar": "missed, with an error in a change of 23%, against a bar of 9% and 39% for predicting no change", "least_change_taken_as_resolved": "26%"}, "mean bond length": {"bar": "missed, with an error in a change of 2.7% among films, against a bar of 2% and 22% for predicting no change", "least_change_taken_as_resolved": "4%"}, "mean coordination number": {"bar": "missed, with an error in a change of 13% (15% among films), against a bar of 10% and 69% for predicting no change", "least_change_taken_as_resolved": "17%"}}}, "atoms_in_the_cell": {"O": 66, "Si": 31, "Sr": 4}, "density_g_per_cm3": 2.387, "youngs_modulus_gpa": 52.339, "mean_coordination": 4.0, "mean_bond_length_angstrom": 1.712, "formation_energy_ev_per_atom": -3.009, "static_dielectric_constant": 4.767, "refractive_index": 1.476, "tauc_gap_ev": 7.053, "bulk_modulus_gpa": 33.535, "shear_modulus_gpa": 21.107, "electronic_dielectric_constant": 2.155, "hse06_gap_between_levels_at_gamma_ev": 5.534, "failures": [], "structure_from_the_learned_potential": {"cubic_cell_side_angstrom": 11.669, "positions_angstrom": {"O": [[0.455, 4.312, 6.526], [2.311, 3.709, 8.349], [4.161, 10.57, 7.926], [10.52, 2.335, 5.678], [2.594, 0.719, 2.822], [9.035, 8.905, 1.177], [8.662, 3.198, 9.279], [8.017, 6.575, 0.36], [4.921, 10.142, 1.121], [4.535, 2.548, 7.358], [4.044, 5.62, 3.538], [6.467, 0.446, 1.604], [4.09, 3.619, 5.123], [2.276, 6.113, 7.345], [1.61, 8.252, 3.658], [2.676, 1.103, 8.406], [10.412, 7.198, 11.226], [0.393, 7.772, 1.468], [3.779, 8.043, 8.377], [1.925, 10.576, 9.404], [8.29, 8.6, 10.352], [4.825, 11.186, 3.54], [8.362, 0.738, 5.428], [6.032, 9.354, 9.251], [10.884, 2.753, 10.838], [10.989, 2.604, 8.193], [3.456, 1.064, 5.301], [0.337, 5.216, 9.046], [5.677, 3.59, 2.989], [7.891, 4.819, 2.351], [5.797, 6.154, 1.535], [2.477, 10.492, 4.628], [7.262, 10.983, 10.964], [3.672, 8.174, 11.454], [8.38, 10.507, 8.585], [10.247, 11.665, 6.99], [3.23, 5.95, 1.1], [6.183, 1.728, 11.074], [3.077, 3.294, 2.669], [4.19, 8.029, 2.393], [0.053, 9.545, 5.212], [0.016, 10.135, 2.618], [0.48, 9.119, 10.925], [5.704, 8.546, 6.719], [9.43, 9.391, 3.759], [2.31, 8.433, 6.216], [6.996, 4.967, 8.262], [6.731, 5.301, 4.728], [1.479, 6.653, 11.061], [8.682, 1.285, 0.471], [4.095, 2.716, 9.961], [1.111, 8.233, 8.516], [10.99, 10.139, 8.883], [5.912, 1.641, 5.282], [10.606, 0.078, 4.339], [3.899, 1.733, 0.742], [4.129, 0.095, 10.308], [7.539, 2.73, 6.937], [1.31, 2.196, 1.001], [7.933, 2.973, 4.243], [7.811, 7.422, 2.884], [3.923, 5.694, 10.276], [9.468, 4.416, 7.049], [7.029, 9.883, 2.774], [2.327, 9.649, 1.5], [9.873, 0.744, 9.552]], "Si": [[7.45, 2.056, 5.479], [1.265, 4.905, 7.835], [1.636, 9.177, 4.994], [7.268, 0.699, 0.194], [7.075, 4.212, 3.651], [0.714, 9.534, 9.374], [8.139, 3.919, 7.875], [3.786, 9.026, 1.162], [3.255, 11.37, 8.983], [1.104, 8.951, 2.293], [7.402, 6.259, 1.845], [0.268, 7.639, 11.532], [10.776, 3.465, 6.836], [10.08, 2.388, 9.529], [8.96, 7.847, 11.592], [9.842, 11.197, 8.477], [5.812, 10.84, 2.303], [3.37, 0.024, 4.058], [8.324, 8.942, 2.662], [9.96, 0.818, 5.634], [3.381, 2.548, 8.478], [4.322, 6.439, 2.187], [2.372, 7.697, 7.655], [4.219, 3.995, 3.553], [7.454, 9.892, 9.784], [4.575, 1.494, 10.984], [3.141, 6.63, 11.262], [10.817, 10.182, 4.018], [2.662, 1.979, 1.79], [4.497, 2.19, 5.781], [4.998, 9.134, 7.984]], "Sr": [[5.598, 6.187, 6.503], [10.934, 0.891, 0.667], [6.072, 4.614, 10.472], [1.202, 4.02, 10.886]]}}, "structure_relaxed_by_dft": {"cubic_cell_side_angstrom": 11.656, "positions_angstrom": {"O": [[0.458, 4.307, 6.512], [2.319, 3.721, 8.316], [4.143, 10.585, 7.918], [10.513, 2.327, 5.677], [2.591, 0.72, 2.803], [9.039, 8.884, 1.173], [8.645, 3.226, 9.281], [8.0, 6.565, 0.36], [4.908, 10.146, 1.096], [4.529, 2.491, 7.374], [4.047, 5.625, 3.555], [6.452, 0.467, 1.584], [4.113, 3.617, 5.153], [2.281, 6.116, 7.331], [1.621, 8.219, 3.654], [2.626, 1.104, 8.425], [10.392, 7.157, 11.205], [0.392, 7.721, 1.464], [3.777, 8.052, 8.381], [1.923, 10.548, 9.427], [8.279, 8.594, 10.341], [4.822, 11.175, 3.526], [8.368, 0.711, 5.395], [6.021, 9.347, 9.229], [10.855, 2.758, 10.852], [10.971, 2.619, 8.204], [3.449, 1.061, 5.287], [0.332, 5.229, 9.023], [5.677, 3.578, 2.996], [7.901, 4.803, 2.356], [5.793, 6.129, 1.55], [2.463, 10.477, 4.598], [7.25, 10.974, 10.946], [3.686, 8.149, 11.428], [8.364, 10.486, 8.558], [10.246, 11.639, 6.974], [3.232, 5.944, 1.101], [6.173, 1.734, 11.026], [3.086, 3.293, 2.709], [4.205, 8.029, 2.387], [0.055, 9.517, 5.204], [0.02, 10.095, 2.612], [0.471, 9.076, 10.917], [5.667, 8.577, 6.678], [9.41, 9.398, 3.752], [2.326, 8.443, 6.217], [6.967, 4.952, 8.216], [6.721, 5.278, 4.731], [1.488, 6.626, 11.04], [8.659, 1.322, 0.443], [4.06, 2.714, 9.962], [1.104, 8.228, 8.5], [10.975, 10.144, 8.895], [5.913, 1.626, 5.286], [10.625, 0.079, 4.319], [3.922, 1.749, 0.761], [4.109, 0.099, 10.312], [7.566, 2.68, 6.945], [1.338, 2.251, 0.998], [7.939, 2.957, 4.245], [7.802, 7.412, 2.879], [3.926, 5.661, 10.255], [9.456, 4.416, 7.031], [7.024, 9.879, 2.733], [2.317, 9.611, 1.48], [9.807, 0.762, 9.512]], "Si": [[7.455, 2.028, 5.476], [1.267, 4.915, 7.816], [1.641, 9.156, 4.983], [7.253, 0.711, 0.17], [7.079, 4.194, 3.653], [0.701, 9.516, 9.377], [8.128, 3.911, 7.857], [3.788, 9.013, 1.145], [3.23, 11.359, 8.991], [1.103, 8.906, 2.283], [7.396, 6.241, 1.846], [0.265, 7.595, 11.513], [10.768, 3.462, 6.835], [10.051, 2.39, 9.539], [8.951, 7.829, 11.572], [9.823, 11.187, 8.465], [5.803, 10.841, 2.279], [3.363, 0.02, 4.041], [8.315, 8.932, 2.651], [9.965, 0.804, 5.621], [3.357, 2.54, 8.477], [4.319, 6.435, 2.193], [2.375, 7.698, 7.65], [4.229, 4.001, 3.58], [7.444, 9.883, 9.765], [4.563, 1.499, 10.979], [3.149, 6.607, 11.24], [10.812, 10.159, 4.01], [2.678, 2.001, 1.801], [4.498, 2.17, 5.788], [4.985, 9.149, 7.964]], "Sr": [[5.609, 6.224, 6.487], [10.89, 1.066, 0.879], [6.08, 4.572, 10.431], [1.184, 4.022, 10.86]]}}, "run_times": ["melt and quench on the learned potential PET-MAD-S 1.6, 3 runs (99 atoms): 7,955 to 8,727 s each on 4 vCPUs (AMD EPYC).", "r²SCAN+rVV10 relaxation in VASP, 6 runs (99 to 101 atoms): 446 to 952 s each on 16 vCPUs (AMD EPYC, Intel Xeon).", "r²SCAN response to a field in VASP, 4 runs (99 to 101 atoms): 874 to 2,498 s each on 16 vCPUs (AMD EPYC, Intel Xeon).", "r²SCAN response to a field in VASP (again, by damped steps, as the Born charges had missed their sum rule), 3 runs (99 to 101 atoms): 1,184 to 2,813 s each on 16 vCPUs (AMD EPYC, Intel Xeon).", "r²SCAN+rVV10 force constants in VASP, 4 runs (99 to 101 atoms): 388 to 1,274 s each on 16 vCPUs (AMD EPYC, Intel Xeon).", "r²SCAN+rVV10 elastic constants in VASP, 6 runs (99 to 101 atoms): 616 to 2,076 s each on 16 vCPUs (AMD EPYC, Intel Xeon).", "HSE06 levels in VASP, 4 runs (99 to 101 atoms): 151 to 203 s each on 16 vCPUs (AMD EPYC, Intel Xeon).", "r²SCAN optical spectrum in VASP, 4 runs (99 to 101 atoms): 432 to 809 s each on 16 vCPUs (AMD EPYC, Intel Xeon).", "melt and quench on the learned potential PET-MAD-S 1.6 (with VASP's single points, to correct its pressure), 3 runs (101 atoms): 6,397 to 6,821 s each on 4 vCPUs (AMD EPYC)."]}